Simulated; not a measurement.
{"formula": "SrMgIn11", "space_group": "C2/m", "property": "plasma frequency and Fermi velocity", "method": {"name": "r²SCAN", "program": "The DFT code and BoltzTraP2 26.3.1", "known_error": "In our tests on 28 metals, its plasma frequencies missed the measured ones by 13% in the median and were mostly too high, most of all in the magnets Fe and FeSn, at 1.7 and 2.6 times the measured."}, "notes": ["BoltzTraP2 interpolated the bands from 3906 irreducible k-points. The sums over the Fermi surface are at 300 K, without spin–orbit coupling. The plasma frequency is Drude's, unscreened. All electrons are taken to have one mean free path λ, which isn't calculated. Correlations that make electrons heavier are left out."], "structure": {"cell": {"a": 5.997, "b": 14.085, "c": 8.819, "beta": 108.06}, "sites": [["Sr", "2a", 0, 0, 0], ["Mg", "2d", 0, 0.5, 0.5], ["In", "2c", 0, 0, 0.5], ["In", "4e", 0.25, 0.25, 0], ["In", "8j", 0.114, 0.3917, 0.2235], ["In", "8j", 0.1961, 0.1779, 0.3585]], "relaxed_in": "r²SCAN", "starting_structure": "a calculated one from the Alexandria database"}, "values": {"plasma_frequency_eV": 5.34, "rms_fermi_velocity_1e5_m_per_s": 8.4, "resistivity_times_mean_free_path_1e-16_ohm_m2": 15.4, "lowest_plasma_frequency_eV": 5.17, "highest_plasma_frequency_eV": 5.56, "resistivity_times_mean_free_path_along_best_axis_1e-16_ohm_m2": 14.5, "resistivity_times_mean_free_path_along_worst_axis_1e-16_ohm_m2": 16.1}, "ground_state": {"method": "r²SCAN", "program": "dft", "energy_above_hull_meV_per_atom": 57, "magnetic_order": "none"}, "notes_on_the_results": {"notes": ["The plasma frequency is 5.56 eV at 2° from [101], 5.27 at 21° from [10−1] and 5.17 along b, with a root mean square of 5.34. On their own k-mesh, these sums have 0.42 states per eV and atom at the Fermi level.", "The resistivity times λ is 14.5 × 10⁻¹⁶ Ω m² at 9° from [101], 15.6 at 14° from [10−1] and 16.1 along b, with a harmonic mean of 15.4."]}, "run_times": {"this_property": ["r²SCAN single point with band energies, 10 runs (13 atoms, 160 k-points): from 18 s (bands at 77 k-points) to 1.8 min (bands at 1,953 k-points) on 16 vCPUs (AMD EPYC), summing to 8.5 min.", "BoltzTraP2, band interpolation and Boltzmann transport, 4 runs (13 atoms): from 4 s (7 bands, 77 irreducible k-points) to 14 s (9 bands, 1,412 irreducible k-points) on 4 vCPUs (AMD EPYC), summing to 31 s.", "BoltzTraP2, band interpolation and Boltzmann transport (13 atoms, 9 bands, 3,906 irreducible k-points): 36 s on 32 vCPUs (AMD EPYC).", "Together these used 2.6 vCPU-hours."]}}